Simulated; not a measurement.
{"formula": "Na3Pt4Ge4", "space_group": "I-43m", "property": "optical response and colour of a metal", "method": {"name": "r²SCAN", "program": "dft", "known_error": "In our tests on 21 metals, its reflectance near 633 nm missed the measured one by 4 percentage points in the median, but by 19 to 28 in copper, TiN and AuAl₂, and in an earlier test by 38 in VN."}, "notes": ["The spectrum is that of independent particles, without local fields or spin–orbit coupling. The free electrons' damping isn't calculated, but taken as 0.1 eV. The transitions between bands are smeared by 0.1 eV, and their lifetimes, which would smooth peaks and dips, are left out.", "A reflectance is a flat surface's at normal incidence, and the colour is that of its mirror reflection in daylight. They and ε are means over polarisations. The film is free-standing and has that mean ε, and the sunlight is AM1.5G. The sphere is far smaller than the wavelength, and a value for a range is a mean over photon energy. The dip is the lowest clear local minimum from 390 to 750 nm, and its place is only rough.", "The lowest plasmon is taken as the first energy at which ε₁ rises through zero with an ε₂ under 2, or under 5 if that zero is sharp. The strongest peak of energy loss can lie far higher. Over 8 eV ε₁ often grazes zero, so the plasmon can be many eV wide, and another zero could have counted. Its energy hasn't been tested against measurement."], "structure": {"cell": {"a": 7.635}, "sites": [["Na", "6b", 0, 0.5, 0.5], ["Pt", "8c", 0.1388, 0.1388, 0.1388], ["Ge", "8c", 0.3163, 0.3163, 0.3163]], "relaxed_in": "r²SCAN", "starting_structure": "a calculated one from the Materials Project"}, "values": {"unscreened_plasma_energy_of_free_electrons_eV": 3.65, "lowest_plasmon_eV": 8.62, "interband_onset_eV": null, "reflectance_percent": {"450 nm": 47, "550 nm": 45, "633 nm": 42, "650 nm": 42}, "permittivity_at_633_nm": {"ε1": 2.0, "ε2": 12}, "dip_in_reflectance": {"wavelength_nm": 620, "reflectance_percent": 42}, "interband_ε2": {"0.5 eV": 16, "0.75 eV": 22, "1 eV": 18, "1.25 eV": 27, "1.5 eV": 24, "2 eV": 12, "3 eV": 12, "5 eV": 5.5}, "colour_CIELAB": {"L*": 72, "a*": -2, "b*": -3, "C*": 3}, "sunlight_absorbed_by_an_opaque_piece_percent": 49, "daylight_through_a_10_nm_film_percent": 33, "absorption_of_a_small_sphere_in_water_um2_per_um3": {"400 to 700 nm": 18, "700 to 1350 nm": 6.6}, "mean_interband_ε2_from_800_to_2500_nm": 22}, "ground_state": {"method": "r²SCAN", "program": "dft", "energy_above_hull_meV_per_atom": 0, "magnetic_order": "none"}, "notes_on_the_results": {"notes": ["The mean ε₁ first rises through zero at 0.86 eV, but with an ε₂ of 22 that is too damped to count as a plasmon. The lowest zero that is sharp, or has little loss, is the plasmon at 8.62 eV.", "Up to 8 eV, the mean ε₂ of the transitions between bands has local peaks of 28 at 1.4 eV and 15 at 2.3 eV. It is already over 1 at 0.3 eV, the lowest energy that is looked at, so no onset is given. A clear window, in which it stays under 1 just above the plasmon, is looked for only where the plasmon lies under 5 eV.", "Between 0.5 and 5 eV, a small sphere of it in water absorbs with its most prominent peak at 1.82 eV, where its cross-section for each volume is 16 μm² per μm³ and ε is −0.76 + 12i. By 5 eV that cross-section has risen further, to 68. The sphere's plasmon needs ε₁ near −3.5 and a small ε₂."]}, "run_times": {"this_property": ["r²SCAN single point with independent-particle optics (11 atoms, 7×7×7 k-mesh, 84 empty bands): 21 min on 4 vCPUs (AMD EPYC)."]}}